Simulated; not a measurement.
{"fragment": "H", "formula": "H", "covered_by": "O*, 4 in the cell, or 3.7 a nm²", "face": "Ir(211)", "about": "Part of a network of reactions for the thermal atomic layer deposition of Ir on itself. The slab was cut from the crystal at rev-vdW-DF2's lattice (a = 3.859 Å), and is 8.5 Å thick, with its lowest 50% of atoms held. It has (111) terraces three atoms wide, between (100) steps. In rev-vdW-DF2's tests of this slab with Cl, CO and an adatom, a finer k-mesh than the energies' moved an energy of adsorption by up to 0.008 eV (0.4%), a wider cell (where the site was the same) by 0.009 eV (0.5%), and more held layers by 0.02 eV (1.2%), where the percentages are of those energies' mean size.", "method": "Plane-wave PAW DFT in our DFT code. rev-vdW-DF2 made the structures and vibrations, from starts that learned potentials proposed, and r²SCAN+rVV10, optB88-vdW and RPBE are single points on those structures. optB88-vdW is close kin to rev-vdW-DF2, so their agreement shows little. RPBE has no dispersion, so it binds large fragments too weakly, to the slab and to each other. A star marks what is adsorbed. Energies are electronic, with no zero-point energy unless they say so. PET-MAD ran with D3 dispersion. The slab is Ir72, with its lowest 36 atoms held, in a cell of 1.09 nm² by 22.5 Å, with a dipole correction. Its k-mesh is 2×2 shifted for structures and 3×3 shifted for energies, which are extrapolated from a Gaussian smearing of 0.2 eV. Each energy had a search for lower electronic states. rev-vdW-DF2's also tested for a magnet, and the other methods have spin only where it found one. In a bond or a structure the slab's atoms are marked (s) and the layer's (l), and z is from the slab's highest atom under the layer alone. Atoms count as bonded within 1.22 times the sum of their covalent radii plus 0.1 Å, and hollows of different stacking aren't told apart. Wavenumbers are with the slab held still, so by the reduced mass the stretch of a bond to one of its atoms is too low, by up to about half where that atom is much the lighter. The layer is held still too, so the stretch of a heavy atom's bond to one of its light atoms can be several times too low. The layer's copies are spectators, and whatever the equation names is added to them. Every structure has that same count, which stay whole on the slab but are arranged anew, and its energy is taken against the layer alone, as its own search arranged it, which needn't be the lowest way. What is added can squeeze the spectators into the rest of a small cell, which can cost more than on a wide face at this coverage. Only a metal atom that is added, bare or in a complex, may bond to spectators, and not if one of its ligands is their like. Any other bond to one counts as another species, and so as another step. Whether such a layer would form, or last at a process's temperature, isn't tested here.", "the_layer_alone_in_rev-vdW-DF2": {"copies_by_their_bonds": {"O to 2 Ir": 4}}, "known_errors": ["Against 9 binding energies of H, O and small molecules on Ru, Rh and Ir, derived from measurements, the mean absolute error was 0.33 eV (29% of the mean size) in rev-vdW-DF2, 0.49 (43%) in r²SCAN+rVV10, 0.33 (29%) in optB88-vdW and 0.29 (25%) in RPBE. In rev-vdW-DF2, all of them were too strong. RPBE's error is mostly that of NH₃ and two alkanes, which it binds too weakly or not at all. In rev-vdW-DF2, 7 differences between them of over 0.2 eV (0.61 on average) were 25% off, and 100% had the right sign. So rev-vdW-DF2 missed our pass mark (0.2 eV and 25%, with differences under 50% off and 85% right in sign). Trends between faces are barely tested. No measured case had a halogen, a precursor or a large ligand, or was on Mo or a compound.", "That check is of clean faces. Among spectators only two values were checked, water's binding among O on Ru and CO's barrier to burning among O on Rh (with 0.44 of a layer, against the measured 0.5), and the mean absolute error was 0.18 eV (20% of the mean size) in rev-vdW-DF2, 0.33 (37%) in r²SCAN+rVV10, 0.18 (21%) in optB88-vdW and 0.27 (30%) in RPBE. These are too few for a pass.", "A lower arrangement may exist. A fragment that is no step's reactant has seldom had such a start.", "Of 161 random states and tops on covered faces, a search twice as long from another seed found one lower by over 0.1 eV for 29 (18%), by 1.12 eV at most, and only a higher one for 25. It found one for 1 of the 2 that had none.", "In 14 random cases with no spin in the narrower cells, VASP's r²SCAN+rVV10 gave the saddles' heights over their two ends within 0.008 eV of this program's on average (1.0% of their mean size), and 0.04 eV at worst."], "search": "The learned potential PET-MAD relaxed 68 starts, and then 32 changes to the lowest. Some were set aside, as it bonded to a spectator (6 starts). Another learned potential relaxed the lowest again. DFT relaxed 5 of the proposed structures.", "reaction": "0.5 H2(g) → H*", "its_energy_eV": {"covered": {"rev-vdW-DF2": -0.45, "r²SCAN+rVV10": -0.56, "optB88-vdW": -0.4, "RPBE": -0.37, "range": "0.19 eV, 43% of their mean size (0.16 eV without RPBE)", "signs": "agree"}, "clean": {"rev-vdW-DF2": -0.77, "r²SCAN+rVV10": -0.91, "optB88-vdW": -0.71, "RPBE": -0.65}}, "rise_from_the_clean_face_eV": {"rev-vdW-DF2": 0.32, "r²SCAN+rVV10": 0.36, "optB88-vdW": 0.32, "RPBE": 0.28, "range": "0.08 eV, 25% of their mean size (0.04 eV without RPBE)", "signs": "agree"}, "in_rev-vdW-DF2": {"bonded": "H to 2 Ir", "bonded_on_the_clean_face": "H to 2 Ir", "bonds_to_the_slab_Å": {"H1–Ir(s)": [1.78, 1.78]}, "bader_charge_e": -0.12, "work_function_eV": {"the_layer_alone": 6.24, "with_it": 6.28}, "wavenumbers_cm-1": "394 1091 1436", "to_the_nearest_spectators_Å": ["H1–O(l) 2.70", "H1–O(l) 2.70", "H1–O(l) 5.58"], "structure_Å": "H1 0.00 0.00 1.01; Ir(s) -1.36 0.52 -0.03; Ir(s) 0.78 -1.23 -0.03; O(l) -2.21 1.51 1.38; O(l) 1.92 -1.86 1.38; O(l) -4.40 3.43 1.23"}, "run_times": ["a search for a fragment's layers with the learned potential PET-MAD (94 atoms): 4,144 s on 16 vCPUs (AMD EPYC).", "anneals by molecular dynamics, and relaxations with a learned potential, and not DFT (76 atoms): 67 s on one shared H100.", "relaxations with a learned potential, and not DFT, 2 runs (76 to 77 atoms): 1 to 4 s each on one shared H100.", "rev-vdW-DF2 relaxation of a slab in our DFT code, 9 runs (76 to 77 atoms): 58 to 207 s each on 16 vCPUs (AMD EPYC, Intel Xeon).", "rev-vdW-DF2 single point on a slab in our DFT code, with a search for lower electronic states, 5 runs (76 to 77 atoms): 27 to 662 s each on 16 vCPUs (AMD EPYC, Intel Xeon).", "a search for a fragment's poses with the learned potential PET-MAD (73 atoms): 38 s on 16 vCPUs (AMD EPYC).", "a search for a fragment's poses among spectators with the learned potential PET-MAD (77 atoms): 225 s on 16 vCPUs (Intel Xeon).", "r²SCAN+rVV10 single point on a slab in our DFT code, with a search for lower electronic states, 2 runs (76 to 77 atoms): 212 to 542 s each on 16 vCPUs (AMD EPYC).", "optB88-vdW single point on a slab in our DFT code, with a search for lower electronic states, 2 runs (76 to 77 atoms): 62 to 105 s each on 16 vCPUs (AMD EPYC, Intel Xeon).", "RPBE single point on a slab in our DFT code, with a search for lower electronic states, 2 runs (76 to 77 atoms): 54 to 96 s each on 16 vCPUs (AMD EPYC, Intel Xeon).", "rev-vdW-DF2 force constants of an adsorbate by finite differences in our DFT code (77 atoms): 147 s on 16 vCPUs (Intel Xeon)."]}